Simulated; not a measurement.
{"formula": "Ba2ZnTeO6", "space_group": "R-3m", "property": "dielectric response", "method": {"name": "r²SCAN perturbation theory, at 0 K", "program": "dft", "known_error": "In our tests against measurements, in r²SCAN, electronic permittivities of main-group and closed-shell compounds were typically 4% too high (65 crystals)."}, "notes": ["The indices and the reflectance, at normal incidence, hold well below the gap and above the vibrations, and the polarisability is by Clausius and Mossotti's relation. A single permittivity is a mean over directions, and the single index and the reflectance follow from the mean electronic permittivity. The principal indices are listed lowest first, and the birefringence is their spread.", "Tensors have x along a and y in the plane of a and b, and a Born tensor is that of the atom at its site's listed position, with a row for each direction of the field. An element's sites are numbered in the structure's order.", "The listed frequencies are harmonic, at Γ and transverse, with each degenerate set given once, and a negative one is imaginary. Stability away from Γ wasn't calculated.", "The values leave out spin–orbit coupling.", "The remaining notes are on the crystal's structure and ground state.", "The gap in r²SCAN is typically 20 to 30% too narrow, by our tests."], "structure": {"cell": {"a": 5.835, "c": 28.715}, "sites": [["Ba", "6c", 0, 0, 0.1276], ["Ba", "6c", 0, 0, 0.2812], ["Zn", "6c", 0, 0, 0.4032], ["Te", "3a", 0, 0, 0], ["Te", "3b", 0, 0, 0.5], ["O", "18h", 0.1531, 0.8469, 0.4598], ["O", "18h", 0.1553, 0.8447, 0.0391]], "relaxed_in": "r²SCAN", "starting_structure": "a calculated one from the Materials Cloud three-dimensional crystals database, as copied in the data set Massive Atomic Diversity"}, "values": {"static_permittivity": null, "electronic_permittivity": 3.95, "ionic_permittivity": null, "refractive_index": 1.99, "principal_refractive_indices": [1.984, 1.984, 1.996], "birefringence": 0.012, "reflectance_below_the_gap": 0.109, "electronic_polarisability_Å3_per_formula_unit": 16.7, "static_permittivity_tensor": null, "electronic_permittivity_tensor": [[3.94, 0, 0], [0, 3.94, 0], [0, 0, 3.99]], "born_charges_e": [{"site": "Ba1", "mean": 2.75, "tensor": [[2.79, 0, 0], [0, 2.79, 0], [0, 0, 2.67]]}, {"site": "Ba2", "mean": 2.89, "tensor": [[2.96, 0, 0], [0, 2.96, 0], [0, 0, 2.74]]}, {"site": "Zn", "mean": 2.46, "tensor": [[2.36, 0, 0], [0, 2.36, 0], [0, 0, 2.68]]}, {"site": "Te1", "mean": 5.11}, {"site": "Te2", "mean": 4.69, "tensor": [[4.45, 0, 0], [0, 4.45, 0], [0, 0, 5.18]]}, {"site": "O1", "mean": -2.15, "tensor": [[-2.18, 0.2, 0.32], [0.2, -1.95, -0.18], [0.23, -0.13, -2.31]]}, {"site": "O2", "mean": -2.19, "tensor": [[-2.46, 0.4, -0.55], [0.4, -2.01, 0.32], [-0.51, 0.29, -2.1]]}], "infrared_active_frequencies_cm-1": [62, 92, 100, 117, 128, 165, 193, 223, 241, 299, 346, 364, 383, 444, 607, 639, 657, 737], "permittivity_that_each_adds": null, "other_optical_frequencies_cm-1": [-36, 52, 82, 95, 106, 114, 133, 151, 183, 217, 234, 255, 366, 379, 394, 456, 566, 603, 690, 743], "highest_polar_longitudinal_frequency_cm-1": 752}, "ground_state": {"method": "r²SCAN", "program": "dft", "energy_above_hull_meV_per_atom": 0, "magnetic_order": "none"}, "notes_on_the_results": {"notes": ["The static permittivity is too unsure to count as a result. A vibration at Γ is imaginary, at 36i cm⁻¹, so in r²SCAN the crystal would distort, unless zero-point motion or heat holds it. The ions' response holds only at a minimum. Moving the atoms along the vibration at 36i cm⁻¹ would lower the space group to C2/m, or further, depending on how its components are combined. As calculated, the static permittivity would be 17.5 in the plane of a and b and 22.8 along c, with a mean of 19.2.", "The lowest optical vibration's kinetic energy is 83% O and 11% Ba, and the highest one's 99% O.", "By site, the lowest vibration's kinetic energy is 81% O2.", "The structure's symmetry forbids piezoelectricity."]}, "run_times": {"this_property": ["r²SCAN DFPT Γ-point phonons, permittivity and Born charges with their ground state (20 atoms, 64 k-points, further k-points of its own for the field's response): 51 s on 16 vCPUs (AMD EPYC)."]}}